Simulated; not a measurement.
{"formula": "TiAs", "space_group": "P6_3/mmc", "property": "vacancy", "of": {"defect": "As vacancy", "charge": 0}, "method": {"name": "r²SCAN supercell, relaxed in a fixed cell", "program": "dft", "known_error": "In 25 pure metals the vacancy's energy was 0.3 eV from the measured one on average and up to 1.1 eV off; no alloy or metallic compound was checked, and of magnetic compounds only two oxides, whose O vacancies were 0.3 and 0.9 eV too high."}, "notes": ["It is in a supercell of 48 atoms that repeats every 9.5 Å.", "In the compound the chemical potential of As is at most its element's, and wherever it is lower, the vacancy costs less by as much."], "structure": {"cell": {"a": 3.672, "c": 6.039}, "sites": [["Ti", "2a", 0, 0, 0], ["As", "2c", "1/3", "2/3", 0.25]], "relaxed_in": "r²SCAN", "starting_structure": "a calculated one from the Materials Project"}, "values": {"formation_energy_with_its_atom_put_in_its_element_eV": 4.06, "the_same_with_no_atom_moved_eV": 4.19, "element_as": "black As (space group Cmce, not its usual form)", "change_of_net_moment_muB": 0.0}, "ground_state": {"method": "r²SCAN", "program": "dft", "energy_above_hull_meV_per_atom": 7, "magnetic_order": "none"}, "notes_on_the_results": {"notes": ["Relaxing moves the nearest atoms: 6 Ti by 0.05 Å outwards.", "A learned potential (PET-OMat) gave DFT its first guess, and found no other low minimum by pushing the atoms around this vacancy.", "The remaining notes are on the crystal's structure and ground state.", "The crystal lies 7 meV per atom above another structure of this formula, one from the Materials Project in space group P6_3/mmc too but with its atoms arranged differently."]}, "run_times": {"this_property": ["The learned potential PET-OMat, relaxations of a supercell with a vacancy (47 atoms, 1 defect position): 29 s on 16 vCPUs (AMD EPYC).", "r²SCAN relaxation in a fixed cell, 2 runs (3×3×3 k-mesh, 4 steps): 30 s (47 atoms) and 50 s (48 atoms) on 16 vCPUs (AMD EPYC).", "r²SCAN single point, 4 runs (47 atoms): from 20 s (3×3×3 k-mesh) to 73 s (196 k-points) on 16 vCPUs (AMD EPYC), summing to 3.3 min.", "r²SCAN single point, 2 runs (4 atoms): 6 s (324 k-points) and 14 s (2,352 k-points) on 4 vCPUs (AMD EPYC).", "Together these used 83 vCPU-minutes.", "Its runs, timed or not, include those on the perfect crystal, but not any shared ones behind its element's energy."]}}